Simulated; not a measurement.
{"formula": "Sr3Au2Ge4", "space_group": "C2/m", "property": "Bader charges", "method": {"name": "r²SCAN, with Bader's analysis of the density", "program": "our DFT code", "known_error": "In our tests on over 100 crystals, our DFT code's and VASP's mean charges of an element differed by 0.01 e in the median, and by about 0.3 e at most, in perchlorates, where our DFT code's match a calculation with all the electrons."}, "notes": ["Sites are numbered by element in the order of the structure's list, and are given only where an element's atoms differ by 0.05 e or more.", "A Bader charge is not an oxidation state: in a salt it's usually smaller, and in an alloy it also counts how the atoms share the space.", "Our own script averages the atoms' charges, and gives any maximum of the density on a bond between two like atoms of a non-metal or metalloid to those atoms.", "Electrons between the atoms, as in an electride, count as an atom's unless the density has a maximum there.", "The values leave out spin–orbit coupling."], "values": {"mean_charges_e": {"Sr": 1.44, "Au": -1.08, "Ge": -0.54}, "charges_of_unlike_sites_e": {"Ge1": -0.47, "Ge2": -0.61}, "mean_basin_volumes_Å3": {"Sr": 19.8, "Au": 30.7, "Ge": 26.9}}, "structure": {"cell": {"a": 11.945, "b": 4.362, "c": 8.85, "beta": 98.05}, "sites": [["Sr", "2a", 0, 0, 0], ["Sr", "4i", 0.3331, 0, 0.3329], ["Au", "4i", 0.3915, 0, 0.7193], ["Ge", "4i", 0.0536, 0, 0.3908], ["Ge", "4i", 0.279, 0, 0.9404]], "relaxed_in": "r²SCAN", "starting_structure": "a calculated one from the Alexandria database"}, "ground_state": {"method": "r²SCAN", "program": "our DFT code", "energy_above_hull_meV_per_atom": 5, "magnetic_order": "none"}, "run_times": {"this_property": ["Our DFT code, r²SCAN single point with Bader charges (9 atoms, 432 k-points): 17 s on 16 vCPUs (AMD EPYC)."]}}